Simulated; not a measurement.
{"formula": "Sc2HfIr", "space_group": "Cmcm", "property": "relaxed structure and formation energy", "method": {"name": "r²SCAN", "program": "dft", "known_error": "On alloys and other crystals with few anions or none in our tests, it missed measured formation enthalpies by 0.05 eV per atom and volumes by 1.5% on average. Its competing phases and elements may have used any of our builds. Put on one zero, their energies agreed within 0.13 meV per atom in nine of ten, but about one magnetic run in fifty ended in another state."}, "notes": ["A learned potential took the relaxation's first steps, and DFT finished it. No distortion of lower symmetry was looked for, except any that an order of spins or orbitals brings, so the crystal may be unstable against one.", "The values with spin–orbit coupling rest on a further run, with no atom moved. All the others leave it out.", "The hull is built from a list of measured and predicted phases of these elements, in the same method. Most of those were relaxed by a learned potential and then loosely by DFT, which in a few left the potential's cell as it was.", "In our tests the cohesive energies of 22 transition metals missed by 0.4 eV per atom on average, and a compound carries its elements' errors in proportion.", "The states at the Fermi level are averaged over about 0.1 eV.", "The formation energy is relative to hcp Sc (ferromagnetic in r²SCAN, unlike the real metal; the moments lower that metal by about 40 meV per Sc atom), hcp Hf and fcc Ir.", "Our list of phases has no other structure of this formula, so none was compared."], "structure": {"cell": {"a": 3.44, "b": 11.072, "c": 8.804}, "sites": [["Sc", "8f", 0, 0.1356, 0.0644], ["Hf", "4c", 0, 0.4375, 0.25], ["Ir", "4c", 0, 0.7556, 0.25]], "relaxed_in": "r²SCAN", "before_relaxation": {"source": "a calculated one from the Alexandria database", "space_group": "Cmcm", "cell": {"a": 3.433, "b": 11.089, "c": 8.797}, "sites": [["Sc", "8f", 0, 0.1345, 0.0618], ["Hf", "4c", 0, 0.4381, 0.25], ["Ir", "4c", 0, 0.7526, 0.25]]}}, "values": {"formation_energy_eV_per_atom": -0.571, "energy_above_hull_meV_per_atom": 109, "cohesive_energy_eV_per_atom": 5.96, "band_gap_eV": 0.0, "states_at_fermi_level_per_eV_per_atom": 0.79, "unenhanced_sommerfeld_coefficient_mJ_per_K2_per_mol_of_atoms": 1.87, "density_g_per_cm3": 9.12, "volume_Å3_per_atom": 20.96, "magnetic_order": "none", "formation_energy_with_spin_orbit_eV_per_atom": -0.571, "band_gap_with_spin_orbit_eV": 0.0, "states_at_fermi_level_with_spin_orbit_per_eV_per_atom": 0.76, "dimensions_of_bonding": 3, "is_polar": false, "nearest_neighbours_Å": {"Hf–Ir": 2.65, "Sc–Ir": 2.72}, "neighbours": {"Sc": "3 Ir (2 at 2.72 and 1 at 3.02 Å), 6 Sc at 3.21 to 3.44 Å and 4 Hf (2 at 3.23 and 2 at 3.36 Å)", "Hf": "2 Ir at 2.65 Å (81° apart), 8 Sc (4 at 3.23 and 4 at 3.36 Å) and 2 Hf at 3.44 Å", "Ir": "2 Hf at 2.65 Å and 6 Sc (4 at 2.72 and 2 at 3.02 Å)"}, "shortest_distances_of_other_pairs_Å": {"Ir–Ir": 3.44}, "lowest_mixture_of_other_formulas": [{"formula": "Sc11Ir4", "space_group": "Fm-3m", "share_of_atoms": 0.536, "formation_energy_eV_per_atom": -0.746, "structure_is_from": "the Materials Project"}, {"formula": "ScHfIr", "space_group": "Pnma", "share_of_atoms": 0.321, "formation_energy_eV_per_atom": -0.871, "structure_is_by_analogy": true}, {"formula": "Hf", "share_of_atoms": 0.143}], "energy_above_that_mixture_meV_per_atom": 109}, "notes_on_the_results": {"notes": ["No lower state came from starting with parallel or opposed spins."]}, "run_times": {"relaxation_and_ground_state": ["The learned potential PET-MAD, first guess at the structure, which DFT may not use (8 atoms): 10 s on 4 vCPUs (AMD EPYC).", "r²SCAN single point, 17 runs (8 atoms): from 16 s (192 k-points, light settings) to 68 s (192 k-points, spin-polarised, light settings) on 4 vCPUs (Intel Xeon), summing to 12 min.", "r²SCAN single point, 2 runs (16 atoms, 96 k-points, spin-polarised, light settings): 33 to 46 s each on 16 vCPUs (Intel Xeon).", "r²SCAN relaxation (8 atoms, 288 k-points, 7 steps): 21 s on 16 vCPUs (Intel Xeon).", "r²SCAN single point with band energies (8 atoms, 288 k-points, bands at 238 k-points): 33 s on 16 vCPUs (Intel Xeon).", "r²SCAN single point with density of states (8 atoms, 108 k-points, 864-point k-mesh for the density of states): 30 s on 4 vCPUs (Intel Xeon).", "r²SCAN+SOC single point with density of states (8 atoms, 108 k-points, 864-point k-mesh for the density of states): 69 s on 16 vCPUs (Intel Xeon).", "Together these used 1.7 vCPU-hours."]}}